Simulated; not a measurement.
{"title": "H₂O breaking the Si–Ge back bond of (*Ge)₂(*GeH)SiH, on Si₀.₅Ge₀.₅(100)-(2×1), with one H on each dimer atom, at site 4", "sort": "cleavage of a back bond", "process": "chemical etching, by neutral molecules or atoms in a vacuum, with no ions, light or solvent", "equation": "(*Ge)₂(*GeH)SiH + H₂O(g) → (*Ge)(*GeH)SiH(OH) + *GeH", "notation": "A star marks an atom that is bound to the rest of the solid, a dot a dangling bond, and (g) one molecule or atom in the gas.", "surface": "Si₀.₅Ge₀.₅(100)-(2×1), with one H on each dimer atom.", "molecules": ["H₂O, water"], "series": [{"series": "A molecule breaks one of a surface atom's bonds (the proton's relay: none; the surface: Si₀.₅Ge₀.₅(100)-(2×1), with one H on each dimer atom; the site: 4; the bond: to *Ge (a back bond); the atom's end groups: H; the atom's bonds to the solid: 3)", "what_changes": "the etchant", "here": "H₂O"}, {"series": "A molecule breaks one of a surface atom's bonds (the etchant: H₂O; the proton's relay: none; the surface: Si₀.₅Ge₀.₅(100)-(2×1), with one H on each dimer atom; the site: 4; the atom's end groups: H; the atom's bonds to the solid: 3; the kind of bond: one to the solid)", "what_changes": "the bond", "here": "to *Ge (a back bond)"}, {"series": "A molecule breaks one of a surface atom's bonds (the etchant: H₂O; the proton's relay: none; the surface: Si₀.₅Ge₀.₅(100)-(2×1), with one H on each dimer atom; the site: 4; the bond: to *Ge (a back bond); the atom's bonds to the solid: 3)", "what_changes": "the atom's end groups", "here": "H"}, {"series": "A molecule breaks one of a surface atom's bonds (the etchant: H₂O; the proton's relay: none; the atom's end groups: H; the atom's bonds to the solid: 3; the kind of bond: one to the solid)", "what_changes": "the surface and its site, and where an atom has unlike bonds the one that breaks", "here": "Si₀.₅Ge₀.₅(100)-(2×1), with one H on each dimer atom; site 4; (*Ge)₂(*GeH)SiH; bond to *Ge (a back bond)"}], "method": {"slab": "The slab was cut from the bulk crystal, with 7 atomic layers and an H-capped back. The lowest 2 layers and their H are held. For this record DFT relaxed all but the 32 held atoms of the slab's 80 (Ge₂₈Si₂₈H₂₄), in a periodic cell of 11.07 by 11.07 Å at 90° (1.22 nm²) that is 25 Å high. The cell's sides and the held atoms' places were set beforehand, with our DFT code, another plane-wave PAW code.", "dft": "Plane-wave PAW DFT in VASP 6.6.1, with a cutoff of 500 eV, a 2×2 mesh of k-points shifted from Γ by 0.5 and 0.5 of a step, Gaussian smearing of 0.01 eV and a dipole correction. Each gas is one molecule in a box, at the same cutoff. The PAW datasets are VASP's Ge_GW, Ge_d, H_GW, O_GW_new and Si, whose projectors are applied in real space on slabs. Of an element's two, the one with the d shell as valence is for its atoms in the bonds that the search named, those that leave, those bound to N, O or F before the step, and a gas's. Structures were converged on r²SCAN+rVV10's own forces, to 0.03 eV/Å unless a doubt says otherwise, by our optimiser, in which a learned potential only chooses the next point. Each energy is then a single point from a fresh start, with its total moment held at a whole number. Where a closed shell on a slab had orbitals that polarise easily, or a narrow gap, a start with opposed moments was tried too, and a triplet if that won, if the gap was narrow or, in r²SCAN+rVV10, if one atom had filled and empty levels close together. A molecule with a small gap was tried at other total moments. Other methods began from r²SCAN+rVV10's moments, and on a slab kept an open shell's total. The lowest state is given, and that search can miss a lower one. The values in HSE06-D3(BJ), rev-vdW-DF2 and RPBE are such single points on r²SCAN+rVV10's structures, and not those methods' own minima or saddles. RPBE has no dispersion term, so can put a state that dispersion binds, as it does a large adsorbed molecule, far too high. Short launches in RPBE start each run, seed its spins, and print the charges of r²SCAN+rVV10's orbitals, which they then hold still. Their energies and forces, of which VASP can warn, aren't used. HSE06's exact exchange is on VASP's coarser grid (PRECFOCK = Fast), which by an estimate puts about 1% of such cases off by 0.02 to 0.05 eV, or over 10% of a small value.", "search": "Paths were searched with the potential PET-MAD (PET-MAD-S 1.6, learned from r²SCAN without spin), with D3(BJ) added. From 2 choices of reacting atoms it relaxed 105 poses with the bonds half made, tried to climb from 11 of them to saddles, and drove the bonds from 10 other starts, and found 21 paths, repeats included. 4 of the lowest paths were then tried in DFT. The record gives one that runs downhill from the gas if there is one, and otherwise the lowest, preferring those without side reactions. Each saddle has a negative curvature in DFT, and was followed down on both sides. A lower path, or another reaction altogether, may exist. Any barrier between the gas and the path's start wasn't searched for in DFT. Beside those counts, a second search from 28 new starts, with another learned potential, offered DFT two further paths. The lowest product was also sought by a second search, from new starts.", "clusters": "A value “on a cluster” is the slab's in HSE06-D3(BJ), plus the named method's less HSE06-D3(BJ)'s on H18Ge4OSi5, which is cut from each structure around the reacting atoms, with H on its 12 cut bonds. A gas is its own cluster. Those runs are PySCF's, all-electron and scalar-relativistic (X2C), with density fitting and no counterpoise correction. The functionals are in x2c-TZVPPall with added diffuse functions, and the VV10 and rVV10 terms are evaluated on densities that were converged without them. Whatever the cluster leaves out, such as most of a molecule's binding by dispersion, stays the hybrid's. As a test of the cut, the change from r²SCAN+rVV10 to HSE06-D3(BJ) in the barrier differs by 0.00 eV between cluster and slab, or 0% of that value. In six steps of deposition, ωB97M-V's values on a cluster lay a mean 0.07 eV (6%) from its values on the whole slab in our DFT code, mostly binding more, and 0.19 eV (25%) for one adsorption.", "zero_point_terms": "They are harmonic, from the vibrations of 13 atoms at and around the reacting bonds, with all the others held. DFT's are from central differences of 0.03 Å, which soften the turning of an X–H, so that a free H₂'s or HF's reads up to about 200i cm⁻¹. "}, "known_errors": ["Where 17 saddles from the same search were set against experiments, mostly for small molecules on silicon and metals, r²SCAN+rVV10's energy from the gas was off by 0.38 eV on average (70% of their mean size), and too low in 16. Against seven measured activation energies of eliminations from silanes, halodisilanes and germanes in the gas, r²SCAN+rVV10 with zero-point terms was off by 0.18 eV on average (8%), and missed our mark on the changes between like reactions (0.28 eV off, or about 100% of their mean size). On those molecules ωB97M-V (7%) and CCSD(T) (5%) met our marks. The highest step of one atom's removal didn't predict the measured activation energies of eight whole etches of Si and SiO₂, and missed our mark. Three of those, all by halogens or their atoms, had a stage for which no path to a stable product was found, and the other five were off by 0.8 eV on average (about 80%). These checks, and any counts of repeated searches, are from calculations in our DFT code, another code. The quickest 26 of 28 steps that were searched afresh in both codes had the same sort of outcome, though in one a search found only a part of the path. Their r²SCAN+rVV10 barriers and other energies differed by a mean 0.018 eV (under 2%), and by at most 0.05 eV but for two reaction energies (0.13 and 0.28 eV), whose searches probably found different products. The other 2 weren't compared.", "In a random 44 steps with a whole barrier, a harder search from another seed moved that by a mean 0.04 eV (3%), and lowered no highest saddle by over 0.05 eV, but in two it found only a barrier 0.3 or 0.5 eV (5 or 48%) higher. Of eight with a partial or stray path, it lowered one by 1.05 eV (75% of those barriers' mean). Of 11 with no barrier, it gave a saddle in one. ", "Energies are electronic ones, extrapolated to no smearing, with no zero-point, thermal or entropy terms and no spin–orbit coupling. They hold for this slab and coverage, and the slab's size wasn't varied for this case."], "doubts": ["The alloy is one random arrangement, with each layer half Ge and every dimer Si–Ge, whereas Ge gathers at a real face."], "reacting_bonds": {"mechanism_searched": "The reacting Si atom gains OH, and the Ge atom from which it parts gains H.", "site_and_mechanism": "directly", "bonds_to_form": ["Si53–O81", "Ge45–H82"], "bonds_to_break": ["O81–H82", "Si53–Ge45"]}, "outcome": "One saddle was found on the path.", "values": [{"quantity": "barrier", "definition": "The energy of the saddle less that of the path's start.", "eV": {"r²SCAN+rVV10": 1.39, "HSE06-D3(BJ)": 1.46, "rev-vdW-DF2": 1.3, "RPBE": 1.41, "ωB97M-V on a cluster": 1.52}, "agreement": "The slab's 3 methods with dispersion span 0.16 eV, or 12% of r²SCAN+rVV10's value.", "zero_point_term_to_add_eV": {"r²SCAN+rVV10": -0.03}}, {"quantity": "saddle's energy from the gas", "definition": "The energy of the saddle less that of the reactants apart. It's negative where the saddle lies below the gas's level.", "eV": {"r²SCAN+rVV10": 1.14, "HSE06-D3(BJ)": 1.24, "rev-vdW-DF2": 1.09, "RPBE": 1.53, "ωB97M-V on a cluster": 1.28}, "agreement": "The slab's 3 methods with dispersion agree on the sign, and span 0.15 eV, or 13% of r²SCAN+rVV10's value. RPBE, without dispersion, has the same sign as r²SCAN+rVV10.", "zero_point_term_to_add_eV": {"r²SCAN+rVV10": 0.01}}, {"quantity": "reverse barrier", "definition": "The energy of the saddle less that of the path's end.", "eV": {"r²SCAN+rVV10": 1.2, "HSE06-D3(BJ)": 1.16, "rev-vdW-DF2": 1.09, "RPBE": 1.16, "ωB97M-V on a cluster": 1.33}, "agreement": "The slab's 3 methods with dispersion span 0.11 eV, or 9% of r²SCAN+rVV10's value.", "zero_point_term_to_add_eV": {"r²SCAN+rVV10": 0.01}}, {"quantity": "largest rise", "definition": "Each method's own largest rise from one state to a later one, between the reactants and the products, among the states that it calculated. In r²SCAN+rVV10 it's from the path's start to the saddle.", "eV": {"r²SCAN+rVV10": 1.39, "HSE06-D3(BJ)": 1.46, "rev-vdW-DF2": 1.3, "RPBE": 1.53, "ωB97M-V on a cluster": 1.52}, "agreement": "The slab's 3 methods with dispersion span 0.16 eV, or 12% of r²SCAN+rVV10's value.", "zero_point_term_to_add_eV": {"r²SCAN+rVV10": -0.03}}, {"quantity": "adsorption energy", "definition": "The energy of the path's start less that of the reactants apart. It's negative where the gas binds, before it reacts. Only places near the reacting sites were searched.", "eV": {"r²SCAN+rVV10": -0.25, "HSE06-D3(BJ)": -0.22, "rev-vdW-DF2": -0.21, "RPBE": 0.12, "ωB97M-V on a cluster": -0.24}, "agreement": "The slab's 3 methods with dispersion agree on the sign, and span 0.04 eV, or 16% of r²SCAN+rVV10's value. RPBE, without dispersion, has the opposite sign to r²SCAN+rVV10.", "zero_point_term_to_add_eV": {"r²SCAN+rVV10": 0.04}}, {"quantity": "reaction energy", "definition": "The energy of the path's end less that of the reactants apart. It's negative where the step releases energy. The product is the minimum in which this path ends, and may not be the lowest.", "eV": {"r²SCAN+rVV10": -0.06, "HSE06-D3(BJ)": 0.08, "rev-vdW-DF2": 0.0, "RPBE": 0.37, "ωB97M-V on a cluster": -0.05}, "agreement": "The slab's 3 methods with dispersion disagree on the sign, and span 0.14 eV. RPBE, without dispersion, has the opposite sign to r²SCAN+rVV10.", "zero_point_term_to_add_eV": {"r²SCAN+rVV10": 0.0}}, {"quantity": "reaction energy to the lowest product found"}], "rate_constants": {"about": "log₁₀ of rates in s⁻¹ over one saddle at one site, by harmonic transition-state theory. Each takes its method's energies, and r²SCAN+rVV10's quantum vibrations of the atoms that the zero-point terms cover, with those under 50 cm⁻¹ raised to that. The spread is that of the methods with dispersion. It isn't the whole error, since tunnelling, other paths, anharmonic motion and the other atoms' entropy are left out. None is given where a barrier is too low for the theory, or from a molecule that the method binds by under 3kT. They haven't been checked against measurements, and aren't rates of growth or etching.", "tables": [{"of": "From the gas over the saddle. It's for a free site and an ideal gas at 1 Torr, and holds while adsorbed molecules mostly desorb again. None is given where they would mostly fill the site.", "rates": [{"celsius": 25, "log10_per_second": {"r²SCAN+rVV10": -16.9, "HSE06-D3(BJ)": -18.5, "rev-vdW-DF2": -16.1, "RPBE": -23.6, "ωB97M-V on a cluster": -19.3}, "spread_in_decades": 3.2}, {"celsius": 250, "log10_per_second": {"r²SCAN+rVV10": -8.8, "HSE06-D3(BJ)": -9.7, "rev-vdW-DF2": -8.3, "RPBE": -12.5, "ωB97M-V on a cluster": -10.1}, "spread_in_decades": 1.8}, {"celsius": 600, "log10_per_second": {"r²SCAN+rVV10": -4.3, "HSE06-D3(BJ)": -4.8, "rev-vdW-DF2": -4.0, "RPBE": -6.5, "ωB97M-V on a cluster": -5.1}, "spread_in_decades": 1.1}]}, {"of": "From the path's start over the saddle. The molecule can desorb instead, so this doesn't rank gases by how readily they react.", "rates": [{"celsius": 25, "log10_per_second": {"r²SCAN+rVV10": -11.9, "HSE06-D3(BJ)": -13.1, "rev-vdW-DF2": -10.5, "RPBE": null, "ωB97M-V on a cluster": -14.1}, "spread_in_decades": 3.6}, {"celsius": 250, "log10_per_second": {"r²SCAN+rVV10": -2.4, "HSE06-D3(BJ)": -3.1, "rev-vdW-DF2": -1.6, "RPBE": null, "ωB97M-V on a cluster": -3.7}, "spread_in_decades": 2.1}]}, {"of": "Backwards from the path's end over the saddle.", "rates": [{"celsius": 25, "log10_per_second": {"r²SCAN+rVV10": -8.1, "HSE06-D3(BJ)": -7.4, "rev-vdW-DF2": -6.3, "RPBE": -7.5, "ωB97M-V on a cluster": -10.4}, "spread_in_decades": 4.1}, {"celsius": 250, "log10_per_second": {"r²SCAN+rVV10": 0.7, "HSE06-D3(BJ)": 1.1, "rev-vdW-DF2": 1.8, "RPBE": 1.1, "ωB97M-V on a cluster": -0.6}, "spread_in_decades": 2.4}, {"celsius": 600, "log10_per_second": {"r²SCAN+rVV10": 5.4, "HSE06-D3(BJ)": 5.6, "rev-vdW-DF2": 6.0, "RPBE": 5.6, "ωB97M-V on a cluster": 4.6}, "spread_in_decades": 1.4}]}]}, "states": {"about": "All of these are r²SCAN+rVV10's, unless a key names another method. An atom's number is its place in the cell, and a bonded neighbour is any atom within about 1.3 times the sum of the covalent radii, which at a saddle can be a mere contact. Energies count from the surface before the step, with any arriving gas far away. An imaginary wavenumber is from DFT's curvature along a direction that the optimiser's model gave, so its size is roughly a lower limit. Stiff vibrations are the harmonic ones above 1300 cm⁻¹, of the atoms around the reacting bonds alone. A slab's gap and edges are those of the whole thin slab at its k-points, surface states and underside included, so they aren't the material's own. Those points omit Γ, so they can overstate even the slab's gap, and serve only to compare states. Where a molecule has no bound empty level, its LUMO is a state of its box. The dipole is the whole cell's, and is positive where its positive end is on top. Bader's charges are left out where their basins were doubtful, and on a slab with covalent bonds between like atoms, where their signs can mislead. Hirshfeld's are on another scale, and are usually several times smaller. ", "in_order": [{"state": "the surface before the step", "is": "a minimum", "lengths_Å": {"Si53–Ge45": 2.39}, "stiff_vibrations_per_cm": [2078, 2085, 2160], "bonded_neighbours_Å": {"Ge45": "Si53 2.39, Si37 2.40, Si40 2.44, Ge52 2.45", "Si53": "H77 1.49, Ge46 2.38, Ge45 2.39, Ge50 2.45"}, "hirshfeld_charges_e": {"Ge45": -0.01, "Si53": 0.08}, "gap_eV": {"r²SCAN+rVV10": 1.68, "HSE06-D3(BJ)": 2.07}, "band_edges_from_the_vacuum_eV": {"r²SCAN+rVV10": {"highest_filled": -5.06, "lowest_empty": -3.38}, "HSE06-D3(BJ)": {"highest_filled": -5.27, "lowest_empty": -3.2}}, "dipole_e_Å": 0.01}, {"state": "the arriving gas", "is": "a molecule of H₂O", "lengths_Å": {"O81–H82": 0.96}, "stiff_vibrations_per_cm": [1629, 3778, 3882], "bonded_neighbours_Å": {"O81": "H82 0.96, H83 0.96", "H82": "O81 0.96"}, "hirshfeld_charges_e": {"O81": -0.31, "H82": 0.15}, "homo_lumo_gap_eV": {"r²SCAN+rVV10": 7.19, "HSE06-D3(BJ)": 7.95}}, {"state": "the path's start", "is": "a minimum", "energy_eV": -0.25, "lengths_Å": {"Si53–O81": 3.54, "Ge45–H82": 3.98, "O81–H82": 0.97, "Si53–Ge45": 2.39}, "stiff_vibrations_per_cm": [1623, 2083, 2103, 2168, 3722, 3824], "bonded_neighbours_Å": {"Ge45": "Si53 2.39, Si37 2.41, Si40 2.44, Ge52 2.44", "Si53": "H77 1.49, Ge46 2.38, Ge45 2.39, Ge50 2.45", "O81": "H83 0.96, H82 0.97", "H82": "O81 0.97"}, "hirshfeld_charges_e": {"Ge45": 0.0, "Si53": 0.08, "O81": -0.27, "H82": 0.13}, "gap_eV": {"r²SCAN+rVV10": 1.67, "HSE06-D3(BJ)": 2.06}, "dipole_e_Å": 0.08}, {"state": "the saddle", "is": "a saddle", "energy_eV": 1.14, "lengths_Å": {"Si53–O81": 1.83, "Ge45–H82": 2.02, "O81–H82": 1.07, "Si53–Ge45": 3.14}, "angles_deg": {"H82–O81–Si53": 96, "Ge45–Si53–O81": 68, "O81–H82–Ge45": 148, "Si53–Ge45–H82": 45}, "stiff_vibrations_per_cm": [2043, 2073, 2075, 2099, 3648], "bonded_neighbours_Å": {"Ge45": "Si37 2.40, Si40 2.43, Ge52 2.47", "Si53": "H77 1.50, O81 1.83, Ge46 2.39, Ge50 2.42", "O81": "H83 0.97, H82 1.07, Si53 1.83", "H82": "O81 1.07"}, "hirshfeld_charges_e": {"Ge45": -0.08, "Si53": 0.18, "O81": -0.14, "H82": 0.08}, "gap_eV": {"r²SCAN+rVV10": 1.48, "HSE06-D3(BJ)": 1.84}, "dipole_e_Å": 0.28}, {"state": "the path's end", "is": "a minimum", "energy_eV": -0.06, "lengths_Å": {"Si53–O81": 1.66, "Ge45–H82": 1.54, "O81–H82": 2.31, "Si53–Ge45": 3.61}, "stiff_vibrations_per_cm": [2046, 2062, 2098, 2098, 3824], "bonded_neighbours_Å": {"Ge45": "H82 1.54, Si37 2.38, Si40 2.40, Ge52 2.44", "Si53": "H77 1.50, O81 1.66, Ge50 2.43, Ge46 2.44", "O81": "H83 0.96, Si53 1.66", "H82": "Ge45 1.54"}, "hirshfeld_charges_e": {"Ge45": 0.04, "Si53": 0.24, "O81": -0.28, "H82": -0.08}, "gap_eV": {"r²SCAN+rVV10": 1.75, "HSE06-D3(BJ)": 2.15}, "dipole_e_Å": 0.17}]}, "structures": {"about": "Positions in Å of the reacting groups and the atoms that hold them, with the vacuum along +z. The minima and saddles are r²SCAN+rVV10's. The slab is periodic in its plane, so two bonded atoms may be printed a cell apart.", "the path's start": "Si37 8.29 5.54 12.37; Si40 11.10 2.77 12.60; Ge45 9.64 4.23 13.88; Ge46 12.35 6.98 13.94; Ge50 8.79 7.78 15.13; Ge52 7.78 3.32 15.18; Si53 10.52 6.05 15.15; H77 10.87 5.69 16.56; O81 10.99 2.83 16.55; H82 11.08 1.90 16.76; H83 11.84 3.21 16.80", "the saddle": "Si37 8.35 5.54 12.42; Si40 11.07 2.76 12.56; Ge45 9.75 4.28 13.91; Ge46 12.37 7.03 13.97; Ge50 8.67 7.94 15.18; Ge52 7.82 3.32 15.10; Si53 10.70 6.72 15.65; H77 11.23 7.46 16.84; O81 10.67 5.16 16.61; H82 10.49 4.51 15.78; H83 11.48 4.95 17.11", "the path's end": "Si37 8.29 5.56 12.35; Si40 11.11 2.70 12.51; Ge45 9.60 4.12 13.72; Ge46 12.32 7.03 14.08; Ge50 8.70 7.94 15.21; Ge52 7.81 3.33 15.18; Si53 10.72 6.78 15.90; H77 11.26 7.74 16.91; O81 10.54 5.36 16.74; H82 10.55 5.08 14.45; H83 10.81 5.42 17.66"}, "run_times": ["search for the step's paths with the learned potential PET-MAD and D3(BJ) (83 atoms): 1,927 s on 16 vCPUs (AMD EPYC).", "starts for a second search with the learned potential PET-MAD and D3(BJ) (83 atoms): 246 s on 8 vCPUs (AMD EPYC).", "searches for saddles and their ends with a learned potential, and not DFT (83 atoms): 47 s on one shared H100.", "single points on a second search's paths with the learned potential PET-MAD and D3(BJ) (83 atoms): 30 s on 4 vCPUs (AMD EPYC).", "search for the lowest product with the learned potential PET-MAD and D3(BJ) (83 atoms): 287 s on 16 vCPUs (AMD EPYC).", "first guesses at the step's saddles with the learned potential PET-MAD and D3(BJ) (83 atoms): 281 s on 16 vCPUs (AMD EPYC).", "relaxations with a learned potential, and not DFT (83 atoms): 28 s on one shared H100.", "checks of the proposed structures with the learned potential PET-MAD and D3(BJ) (83 atoms): 15 s on 8 vCPUs (AMD EPYC).", "single points of a molecule or a capped cluster in HSE06-D3(BJ), ωB97M-V, r²SCAN+rVV10, in a triple-zeta basis, in PySCF, 4 runs (25 to 28 atoms): 296 to 358 s each on 16 vCPUs (AMD EPYC).", "single points of a molecule or a capped cluster in HSE06-D3(BJ), ωB97M-V, r²SCAN+rVV10, in a triple-zeta basis, in PySCF (3 atoms): 12 s on 8 vCPUs (AMD EPYC)."]}